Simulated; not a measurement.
{"material": "amorphous Y₀.₇Si₀.₃O₁N₀.₄₃ on InGaAs₂", "family": "amorphous insulators on silicon, germanium and other cubic channels", "design": {"channel": "InGaAs2", "host": "Y", "guest": "Si", "share": 0.3, "nitrogen": 0.3}, "what": "one periodic stack of amorphous Y₀.₇Si₀.₃O₁N₀.₄₃ and InGaAs₂(001), with two interfaces", "formula": "Ga24In24Y42As40N28O69Si18", "method": "A stack is periodic, with two abrupt interfaces on InGaAs₂(001), and has no native oxide, interlayer, hydrogen or fixed charge. Both of the channel's faces end in Ga and In. The insulator has just enough extra anions to take the electrons of the faces' cut bonds. The channel is an unstrained, ordered cell of eight atoms, and not a random alloy. The insulator was melted and quenched between the faces by the learned potential PET-MAD, with every mass set to 25 u, under restraints that keep the channel whole, its back bonds free of anions, the anions apart and the film unpolarised. Then r²SCAN relaxed it for up to about eight steps at one k-point, with the channel's inner planes held, and lined up the two sides by the potentials at their atoms. The insulator's edges are medians over 6 cells of the glass alone, which PET-MAD quenched and r²SCAN relaxed. They are from PBE0 with 1/ε∞ of exact exchange, in one snapshot of PET-MAD's zero-point and 300 K vibrations. The channel's edges are HSE06's at r²SCAN's lattice, with the valence edge raised as spin–orbit coupling raises r²SCAN's. The code is our DFT code, but for the channel's lattice and spin–orbit shift and the glass's ε∞, which are VASP's.", "check_against_measurements": {"summary": "This method failed its check, against internal photoemission from one group on 12 channels and photoemission from seven groups on silicon. Between channels, a change in the insulator's conduction edge over the channel's valence edge was 0.68 eV off (root mean square), where 0.5 was allowed and predicting no change gives 0.70. A change of insulator was 0.69 eV off for electrons, against 0.64, and 0.87 for holes, against 0.92. Without silica, both were about twice as far off as predicting no change. Against internal photoemission, the conduction edges of insulators other than silica lay 0.5 eV too low on silicon, on average, and 0.5 eV too high on germanium. Barriers for holes were 0.7 eV too high on average, and Al₂O₃'s and HfO₂'s on silicon 0.9 to 2.3 eV too high. Nine of the alloy channels weren't compared, SiGe among them. The channel's gap, which the barrier for electrons subtracts, is unchecked, as are the density, the permittivity and the bonds.", "properties": {}}, "caveats": ["The potential feels no long-range field, and it sets where the ions near the interface end up, and so the interface's dipole. Melting eight pairs again in r²SCAN moved their mean barriers by up to 0.7 eV, and the standard errors leave that out.", "A stack has a gap if r²SCAN gives it over 0.3 eV at its one k-point. The others are averaged in, and the mean is unsound if they are the majority.", "By our own rule, a cell is partly crystallised if its cations' strongest Bragg peak is over half a perfect crystal's. Glassy ones have 0.15 to 0.4 of it, and some lie between.", "The hybrid's gaps of these glasses can miss those of real films by about 2 eV either way. Silica's is 9.9 eV against a measured 8.9 (Afanas'ev and Stesmans, 2000)."], "this_stack": {"electron_barrier_ev": 2.655, "hole_barrier_ev": 1.402, "r2scan_gap_at_one_k_point_ev": 0.563}, "mean_of_all_stacks": {"electron_barrier_ev": 2.56, "hole_barrier_ev": 1.503, "percent_with_a_gap": 90.0}, "partly_crystallised": false, "strongest_bragg_peak_of_the_cations": 0.152, "mean_atom_of_the_channel_faces": {"bonds_to_insulator_anions": 1.812, "bonds_to_insulator_cations": 0.062, "bonds_along_the_face": 0.125, "share_with_under_four_bonds": 0.188}, "largest_force_left_ev_angstrom": 0.085, "quench_ps": 13.8, "structure_from_learned_potential": {"lattice_angstrom": [[11.782, 0.0, 0.0], [0.0, 11.782, 0.0], [0.0, 0.0, 32.794]], "sites_fractional": [["Ga", 0.0146, 0.0251, 0.4404], ["In", 0.2461, 0.2179, 0.4419], ["Ga", 0.9515, 0.5265, 0.4464], ["In", 0.2688, 0.8474, 0.454], ["Ga", 0.4753, 0.9275, 0.4578], ["In", 0.7659, 0.2759, 0.4425], ["Ga", 0.5157, 0.5336, 0.4471], ["In", 0.8058, 0.8341, 0.4503], ["As", 0.1159, 0.3851, 0.409], ["As", 0.405, 0.1124, 0.4054], ["As", 0.1175, 0.8858, 0.3992], ["As", 0.3786, 0.6489, 0.4074], ["As", 0.6019, 0.3759, 0.4043], ["As", 0.8902, 0.1448, 0.3983], ["As", 0.621, 0.875, 0.4066], ["As", 0.8719, 0.6596, 0.4017], ["Ga", 0.0092, 0.2617, 0.3568], ["In", 0.2598, 0.0088, 0.3577], ["Ga", 0.0057, 0.7543, 0.357], ["In", 0.2583, 0.5081, 0.361], ["Ga", 0.4996, 0.2488, 0.3588], ["In", 0.7502, 0.0068, 0.36], ["Ga", 0.5034, 0.7532, 0.3601], ["In", 0.745, 0.5016, 0.3611], ["As", 0.1151, 0.125, 0.3144], ["As", 0.385, 0.375, 0.3144], ["As", 0.1151, 0.625, 0.3144], ["As", 0.385, 0.875, 0.3144], ["As", 0.6151, 0.125, 0.3144], ["As", 0.885, 0.375, 0.3144], ["As", 0.6151, 0.625, 0.3144], ["As", 0.885, 0.875, 0.3144], ["Ga", 0.0, 0.0, 0.2694], ["In", 0.25, 0.25, 0.2694], ["Ga", 0.0, 0.5, 0.2694], ["In", 0.25, 0.75, 0.2694], ["Ga", 0.5, 0.0, 0.2694], ["In", 0.75, 0.25, 0.2694], ["Ga", 0.5, 0.5, 0.2694], ["In", 0.75, 0.75, 0.2694], ["As", 0.1151, 0.375, 0.2245], ["As", 0.385, 0.125, 0.2245], ["As", 0.1151, 0.875, 0.2245], ["As", 0.385, 0.625, 0.2245], ["As", 0.6151, 0.375, 0.2245], ["As", 0.885, 0.125, 0.2245], ["As", 0.6151, 0.875, 0.2245], ["As", 0.885, 0.625, 0.2245], ["Ga", 0.0, 0.25, 0.1796], ["In", 0.25, 0.0, 0.1796], ["Ga", 0.0, 0.75, 0.1796], ["In", 0.25, 0.5, 0.1796], ["Ga", 0.5, 0.25, 0.1796], ["In", 0.75, 0.0, 0.1796], ["Ga", 0.5, 0.75, 0.1796], ["In", 0.75, 0.5, 0.1796], ["As", 0.1151, 0.125, 0.1347], ["As", 0.385, 0.375, 0.1347], ["As", 0.1151, 0.625, 0.1347], ["As", 0.385, 0.875, 0.1347], ["As", 0.6151, 0.125, 0.1347], ["As", 0.885, 0.375, 0.1347], ["As", 0.6151, 0.625, 0.1347], ["As", 0.885, 0.875, 0.1347], ["Ga", 0.9987, 0.0056, 0.0892], ["In", 0.2558, 0.2462, 0.0871], ["Ga", 0.0031, 0.495, 0.0909], ["In", 0.2504, 0.7518, 0.0897], ["Ga", 0.5014, 0.996, 0.0873], ["In", 0.7525, 0.2468, 0.0888], ["Ga", 0.4942, 0.5021, 0.091], ["In", 0.7433, 0.7527, 0.0896], ["As", 0.1169, 0.3785, 0.0421], ["As", 0.387, 0.1144, 0.0379], ["As", 0.1173, 0.8784, 0.042], ["As", 0.3783, 0.6232, 0.0427], ["As", 0.6083, 0.3747, 0.0468], ["As", 0.8878, 0.1257, 0.0395], ["As", 0.613, 0.8682, 0.0383], ["As", 0.8754, 0.6094, 0.0456], ["Ga", 0.0179, 0.249, 0.9953], ["In", 0.2261, 0.0197, 0.9895], ["Ga", 0.9616, 0.7693, 0.0144], ["In", 0.2338, 0.5151, 0.9943], ["Ga", 0.5212, 0.2382, 0.9996], ["In", 0.7878, 0.9614, 0.9976], ["Ga", 0.4976, 0.7267, 0.9941], ["In", 0.7171, 0.5117, 0.9994], ["Y", 0.5384, 0.5167, 0.7212], ["O", 0.406, 0.9719, 0.7262], ["Y", 0.0204, 0.7443, 0.9221], ["Y", 0.8109, 0.3083, 0.9172], ["O", 0.3536, 0.1495, 0.8406], ["O", 0.9133, 0.863, 0.7478], ["N", 0.634, 0.814, 0.8755], ["O", 0.5962, 0.686, 0.7064], ["Y", 0.8806, 0.0653, 0.528], ["O", 0.437, 0.6301, 0.865], ["O", 0.3904, 0.3424, 0.5569], ["O", 0.4778, 0.2086, 0.7437], ["N", 0.3786, 0.7621, 0.6575], ["O", 0.8742, 0.397, 0.6456], ["Y", 0.3928, 0.7668, 0.7295], ["O", 0.3489, 0.8189, 0.5648], ["Si", 0.6657, 0.6794, 0.5098], ["Y", 0.7663, 0.4872, 0.592], ["O", 0.6147, 0.6389, 0.9665], ["Si", 0.9903, 0.9964, 0.8619], ["N", 0.1753, 0.7944, 0.8879], ["O", 0.149, 0.6375, 0.6952], ["Y", 0.9693, 0.422, 0.795], ["Y", 0.0131, 0.0426, 0.6637], ["Y", 0.1002, 0.2469, 0.7234], ["O", 0.9361, 0.15, 0.7128], ["Y", 0.0877, 0.4288, 0.9008], ["O", 0.1297, 0.7715, 0.5738], ["Y", 0.5462, 0.0552, 0.5925], ["O", 0.1885, 0.4142, 0.5272], ["N", 0.6548, 0.5852, 0.4684], ["Y", 0.2696, 0.6074, 0.6445], ["N", 0.2374, 0.8687, 0.7582], ["N", 0.0434, 0.427, 0.7305], ["Y", 0.3835, 0.2077, 0.9011], ["Y", 0.3678, 0.4776, 0.8253], ["O", 0.7172, 0.7968, 0.7894], ["Si", 0.2171, 0.9275, 0.8788], ["N", 0.6656, 0.1449, 0.6464], ["O", 0.8615, 0.5933, 0.8191], ["Y", 0.0787, 0.7951, 0.7236], ["N", 0.8878, 0.8217, 0.9676], ["Si", 0.2629, 0.993, 0.7309], ["O", 0.6979, 0.9599, 0.938], ["O", 0.175, 0.2457, 0.8937], ["O", 0.4944, 0.9258, 0.5139], ["O", 0.6359, 0.924, 0.7315], ["N", 0.7755, 0.5988, 0.532], ["N", 0.7435, 0.0331, 0.5749], ["Y", 0.1844, 0.0876, 0.5347], ["O", 0.7473, 0.2616, 0.5799], ["Si", 0.3416, 0.2456, 0.7431], ["O", 0.0188, 0.1928, 0.5459], ["O", 0.4174, 0.771, 0.9478], ["N", 0.8476, 0.4217, 0.4706], ["Y", 0.4727, 0.8787, 0.9], ["O", 0.1214, 0.5895, 0.9442], ["O", 0.6897, 0.5532, 0.8714], ["O", 0.7155, 0.1488, 0.8991], ["O", 0.0059, 0.0913, 0.8979], ["Y", 0.5886, 0.667, 0.8299], ["Y", 0.2002, 0.2402, 0.8201], ["O", 0.7577, 0.8085, 0.6485], ["O", 0.0321, 0.2386, 0.7895], ["Y", 0.2325, 0.4908, 0.7364], ["Y", 0.0075, 0.3017, 0.6075], ["Y", 0.8674, 0.1461, 0.7751], ["N", 0.1959, 0.5394, 0.8572], ["N", 0.5328, 0.6952, 0.5302], ["Y", 0.5611, 0.7215, 0.6395], ["Si", 0.7624, 0.1399, 0.6085], ["N", 0.1994, 0.917, 0.5091], ["O", 0.3202, 0.6266, 0.7752], ["O", 0.762, 0.2048, 0.5025], ["Si", 0.6142, 0.8943, 0.7806], ["O", 0.3525, 0.1212, 0.5725], ["Y", 0.2799, 0.195, 0.6443], ["Y", 0.7297, 0.7473, 0.9286], ["N", 0.2859, 0.2967, 0.6987], ["O", 0.7081, 0.1677, 0.738], ["O", 0.6999, 0.4211, 0.9446], ["Y", 0.7824, 0.2619, 0.6856], ["Y", 0.0079, 0.3489, 0.5071], ["Si", 0.2298, 0.8053, 0.538], ["N", 0.5494, 0.188, 0.5388], ["Y", 0.7591, 0.8457, 0.5755], ["O", 0.5137, 0.0621, 0.9138], ["O", 0.2039, 0.3127, 0.5974], ["O", 0.0467, 0.545, 0.4902], ["O", 0.4716, 0.2963, 0.9513], ["Si", 0.6713, 0.2623, 0.5359], ["Y", 0.7574, 0.7885, 0.719], ["Y", 0.992, 0.5274, 0.6751], ["O", 0.3492, 0.5049, 0.9461], ["Y", 0.9075, 0.7796, 0.8085], ["N", 0.2602, 0.1229, 0.7577], ["O", 0.8068, 0.3127, 0.7945], ["Si", 0.2663, 0.402, 0.5683], ["Y", 0.5592, 0.0802, 0.7023], ["Y", 0.3123, 0.9199, 0.6351], ["Y", 0.2216, 0.7429, 0.8136], ["Si", 0.8263, 0.5542, 0.8655], ["Y", 0.2864, 0.6409, 0.9074], ["Si", 0.4108, 0.2115, 0.5394], ["N", 0.8793, 0.6535, 0.6069], ["O", 0.3366, 0.9064, 0.8516], ["O", 0.5005, 0.8132, 0.7855], ["N", 0.6577, 0.404, 0.5277], ["O", 0.8739, 0.6504, 0.8978], ["Y", 0.5187, 0.4614, 0.9224], ["Y", 0.4029, 0.0199, 0.8005], ["Si", 0.0462, 0.8784, 0.5928], ["O", 0.0615, 0.7145, 0.7854], ["Y", 0.6317, 0.3082, 0.7742], ["O", 0.0974, 0.5234, 0.6192], ["Y", 0.0145, 0.5962, 0.5647], ["O", 0.9041, 0.6907, 0.6908], ["Y", 0.2398, 0.5382, 0.4789], ["N", 0.2347, 0.0273, 0.9165], ["O", 0.892, 0.1541, 0.626], ["O", 0.4273, 0.0625, 0.6475], ["Si", 0.888, 0.7477, 0.6446], ["N", 0.1901, 0.9893, 0.6857], ["O", 0.9363, 0.8714, 0.8728], ["N", 0.1211, 0.1534, 0.9701], ["N", 0.1431, 0.4421, 0.8342], ["O", 0.4138, 0.4871, 0.4872], ["N", 0.8947, 0.9711, 0.4705], ["O", 0.4461, 0.3667, 0.8721], ["O", 0.5954, 0.5578, 0.6087], ["O", 0.0979, 0.2038, 0.6549], ["O", 0.9458, 0.9025, 0.5602], ["O", 0.8918, 0.0336, 0.8295], ["N", 0.9915, 0.8508, 0.64], ["Si", 0.4885, 0.823, 0.5484], ["O", 0.8952, 0.4342, 0.8742], ["N", 0.6039, 0.0119, 0.8092], ["O", 0.121, 0.9827, 0.8443], ["Si", 0.1294, 0.1325, 0.9201], ["O", 0.3178, 0.5234, 0.583], ["O", 0.6635, 0.3872, 0.715], ["Si", 0.6379, 0.087, 0.9348], ["O", 0.9655, 0.3272, 0.9486], ["O", 0.5479, 0.5008, 0.7874], ["Y", 0.7194, 0.9828, 0.8606], ["O", 0.6445, 0.1525, 0.9773], ["O", 0.3727, 0.541, 0.6939], ["O", 0.1358, 0.9855, 0.5967], ["O", 0.7225, 0.8071, 0.5068], ["Si", 0.7406, 0.4919, 0.4982], ["O", 0.2424, 0.6965, 0.5079], ["N", 0.3126, 0.3479, 0.7784], ["O", 0.941, 0.4253, 0.5601], ["N", 0.562, 0.8621, 0.5906], ["O", 0.1075, 0.131, 0.4689], ["Y", 0.4961, 0.5133, 0.5508], ["O", 0.3198, 0.1976, 0.5017]]}, "structure_after_r2scan": {"lattice_angstrom": [[11.782, 0.0, 0.0], [0.0, 11.782, 0.0], [0.0, 0.0, 32.794]], "sites_fractional": [["Ga", 0.0068, 0.0219, 0.4432], ["In", 0.2411, 0.2115, 0.4451], ["Ga", 0.9505, 0.5147, 0.4478], ["In", 0.2638, 0.8552, 0.4578], ["Ga", 0.474, 0.9163, 0.4644], ["In", 0.7614, 0.272, 0.4458], ["Ga", 0.5085, 0.5225, 0.4487], ["In", 0.8036, 0.8258, 0.4528], ["As", 0.1121, 0.3794, 0.4098], ["As", 0.401, 0.1127, 0.4062], ["As", 0.1142, 0.8853, 0.4012], ["As", 0.3751, 0.6466, 0.4098], ["As", 0.5997, 0.3709, 0.4047], ["As", 0.8866, 0.1432, 0.4], ["As", 0.6182, 0.8721, 0.4094], ["As", 0.8726, 0.6532, 0.4037], ["Ga", 0.0064, 0.2581, 0.3577], ["In", 0.2572, 0.0067, 0.3588], ["Ga", 0.0039, 0.7516, 0.3584], ["In", 0.2562, 0.5062, 0.3627], ["Ga", 0.4939, 0.2457, 0.359], ["In", 0.7467, 0.0035, 0.3616], ["Ga", 0.5008, 0.7517, 0.3617], ["In", 0.7438, 0.5, 0.3625], ["As", 0.1151, 0.125, 0.3144], ["As", 0.385, 0.375, 0.3144], ["As", 0.1151, 0.625, 0.3144], ["As", 0.385, 0.875, 0.3144], ["As", 0.6151, 0.125, 0.3144], ["As", 0.885, 0.375, 0.3144], ["As", 0.6151, 0.625, 0.3144], ["As", 0.885, 0.875, 0.3144], ["Ga", 0.0, 0.0, 0.2694], ["In", 0.25, 0.25, 0.2694], ["Ga", 0.0, 0.5, 0.2694], ["In", 0.25, 0.75, 0.2694], ["Ga", 0.5, 0.0, 0.2694], ["In", 0.75, 0.25, 0.2694], ["Ga", 0.5, 0.5, 0.2694], ["In", 0.75, 0.75, 0.2694], ["As", 0.1151, 0.375, 0.2245], ["As", 0.385, 0.125, 0.2245], ["As", 0.1151, 0.875, 0.2245], ["As", 0.385, 0.625, 0.2245], ["As", 0.6151, 0.375, 0.2245], ["As", 0.885, 0.125, 0.2245], ["As", 0.6151, 0.875, 0.2245], ["As", 0.885, 0.625, 0.2245], ["Ga", 0.0, 0.25, 0.1796], ["In", 0.25, 0.0, 0.1796], ["Ga", 0.0, 0.75, 0.1796], ["In", 0.25, 0.5, 0.1796], ["Ga", 0.5, 0.25, 0.1796], ["In", 0.75, 0.0, 0.1796], ["Ga", 0.5, 0.75, 0.1796], ["In", 0.75, 0.5, 0.1796], ["As", 0.1151, 0.125, 0.1347], ["As", 0.385, 0.375, 0.1347], ["As", 0.1151, 0.625, 0.1347], ["As", 0.385, 0.875, 0.1347], ["As", 0.6151, 0.125, 0.1347], ["As", 0.885, 0.375, 0.1347], ["As", 0.6151, 0.625, 0.1347], ["As", 0.885, 0.875, 0.1347], ["Ga", 0.0021, 0.002, 0.0892], ["In", 0.2571, 0.2434, 0.0877], ["Ga", 0.0078, 0.4909, 0.0917], ["In", 0.254, 0.7484, 0.0904], ["Ga", 0.5061, 0.9907, 0.0879], ["In", 0.756, 0.2421, 0.0892], ["Ga", 0.4973, 0.4987, 0.0914], ["In", 0.7465, 0.7484, 0.0899], ["As", 0.1203, 0.3751, 0.0435], ["As", 0.3856, 0.1062, 0.0413], ["As", 0.1219, 0.8734, 0.0434], ["As", 0.3833, 0.6197, 0.0451], ["As", 0.6087, 0.3672, 0.0486], ["As", 0.8897, 0.1195, 0.0404], ["As", 0.6178, 0.8636, 0.0393], ["As", 0.878, 0.6009, 0.048], ["Ga", 0.0204, 0.2417, 0.9982], ["In", 0.2325, 0.011, 0.991], ["Ga", 0.9683, 0.7583, 0.017], ["In", 0.2388, 0.513, 0.9971], ["Ga", 0.5234, 0.223, 0.0034], ["In", 0.7961, 0.9505, 0.999], ["Ga", 0.505, 0.7177, 0.9958], ["In", 0.7236, 0.5001, 0.0019], ["Y", 0.5399, 0.5043, 0.7242], ["O", 0.4053, 0.9612, 0.7305], ["Y", 0.0268, 0.7373, 0.9235], ["Y", 0.8159, 0.2939, 0.9181], ["O", 0.3592, 0.1454, 0.8438], ["O", 0.9146, 0.8506, 0.7515], ["N", 0.6482, 0.7982, 0.8775], ["O", 0.5968, 0.6742, 0.7112], ["Y", 0.8788, 0.0534, 0.5316], ["O", 0.4354, 0.6511, 0.8653], ["O", 0.3908, 0.3279, 0.5579], ["O", 0.4777, 0.1879, 0.7519], ["N", 0.3801, 0.7521, 0.663], ["O", 0.8774, 0.3838, 0.649], ["Y", 0.3971, 0.7577, 0.7329], ["O", 0.3475, 0.8038, 0.5704], ["Si", 0.6552, 0.6709, 0.5109], ["Y", 0.7736, 0.4794, 0.594], ["O", 0.6229, 0.6274, 0.9713], ["Si", 0.9919, 0.9902, 0.8662], ["N", 0.1865, 0.7901, 0.8928], ["O", 0.1522, 0.6249, 0.6981], ["Y", 0.971, 0.4106, 0.797], ["Y", 0.0129, 0.0323, 0.6669], ["Y", 0.1024, 0.2343, 0.7264], ["O", 0.9375, 0.1391, 0.7168], ["Y", 0.0888, 0.4196, 0.9041], ["O", 0.1335, 0.7649, 0.585], ["Y", 0.545, 0.037, 0.594], ["O", 0.1856, 0.4089, 0.5322], ["N", 0.6468, 0.5728, 0.4713], ["Y", 0.2745, 0.5963, 0.6473], ["N", 0.2389, 0.8547, 0.7624], ["N", 0.0466, 0.4151, 0.7341], ["Y", 0.387, 0.1911, 0.9042], ["Y", 0.366, 0.4675, 0.8276], ["O", 0.7191, 0.7829, 0.7916], ["Si", 0.2219, 0.9244, 0.8815], ["N", 0.6643, 0.1302, 0.6498], ["O", 0.8556, 0.5818, 0.8223], ["Y", 0.0807, 0.7837, 0.7257], ["N", 0.8957, 0.8108, 0.971], ["Si", 0.262, 0.98, 0.7355], ["O", 0.7067, 0.9461, 0.9417], ["O", 0.1753, 0.2381, 0.8984], ["O", 0.49, 0.919, 0.5208], ["O", 0.636, 0.9125, 0.7346], ["N", 0.7616, 0.5941, 0.5358], ["N", 0.7433, 0.0148, 0.5789], ["Y", 0.182, 0.0743, 0.5383], ["O", 0.7476, 0.244, 0.5822], ["Si", 0.3429, 0.2314, 0.7474], ["O", 0.0175, 0.1813, 0.5496], ["O", 0.4276, 0.7621, 0.9502], ["N", 0.8448, 0.4152, 0.4745], ["Y", 0.4736, 0.8424, 0.8943], ["O", 0.1279, 0.5843, 0.9495], ["O", 0.6918, 0.5412, 0.8777], ["O", 0.7116, 0.1384, 0.9053], ["O", 0.0056, 0.0822, 0.9039], ["Y", 0.5979, 0.6527, 0.83], ["Y", 0.2017, 0.2306, 0.8235], ["O", 0.7572, 0.7847, 0.6503], ["O", 0.0326, 0.2301, 0.7936], ["Y", 0.236, 0.478, 0.7378], ["Y", 0.0091, 0.2882, 0.61], ["Y", 0.8679, 0.1355, 0.7783], ["N", 0.1998, 0.5278, 0.8628], ["N", 0.5223, 0.6842, 0.5315], ["Y", 0.5619, 0.7064, 0.6426], ["Si", 0.7606, 0.1243, 0.6114], ["N", 0.1952, 0.8968, 0.5158], ["O", 0.3217, 0.6117, 0.7784], ["O", 0.7629, 0.193, 0.5048], ["Si", 0.6177, 0.8822, 0.7836], ["O", 0.3521, 0.1083, 0.5752], ["Y", 0.2814, 0.1821, 0.6467], ["Y", 0.7358, 0.7345, 0.9307], ["N", 0.2924, 0.2789, 0.7022], ["O", 0.7099, 0.1566, 0.741], ["O", 0.7067, 0.4007, 0.9499], ["Y", 0.7839, 0.2484, 0.6874], ["Y", 0.0047, 0.3374, 0.5097], ["Si", 0.2257, 0.7869, 0.5454], ["N", 0.5498, 0.1746, 0.5416], ["Y", 0.7597, 0.8262, 0.5766], ["O", 0.5153, 0.0361, 0.9156], ["O", 0.2067, 0.2963, 0.5996], ["O", 0.0452, 0.5297, 0.4921], ["O", 0.4745, 0.28, 0.9551], ["Si", 0.6716, 0.2492, 0.5384], ["Y", 0.7591, 0.7777, 0.7206], ["Y", 0.9956, 0.5149, 0.6766], ["O", 0.3631, 0.5036, 0.9523], ["Y", 0.9101, 0.7674, 0.811], ["N", 0.259, 0.1106, 0.7627], ["O", 0.8074, 0.3014, 0.7992], ["Si", 0.269, 0.3882, 0.5714], ["Y", 0.5576, 0.0681, 0.7047], ["Y", 0.3082, 0.9059, 0.6391], ["Y", 0.2283, 0.7352, 0.8159], ["Si", 0.8278, 0.5426, 0.8689], ["Y", 0.2905, 0.6299, 0.9098], ["Si", 0.4107, 0.1962, 0.5412], ["N", 0.8962, 0.6342, 0.6105], ["O", 0.3358, 0.9082, 0.8524], ["O", 0.5034, 0.8029, 0.7905], ["N", 0.6596, 0.3911, 0.5311], ["O", 0.8816, 0.6373, 0.9007], ["Y", 0.5248, 0.4434, 0.9279], ["Y", 0.4119, 0.0191, 0.8023], ["Si", 0.0427, 0.8693, 0.5988], ["O", 0.0643, 0.7026, 0.79], ["Y", 0.6339, 0.2954, 0.7766], ["O", 0.1073, 0.5028, 0.6229], ["Y", 0.0381, 0.5795, 0.5673], ["O", 0.9052, 0.6755, 0.6943], ["Y", 0.2362, 0.5312, 0.4822], ["N", 0.2368, 0.0231, 0.9205], ["O", 0.8893, 0.1426, 0.6302], ["O", 0.4264, 0.0462, 0.6504], ["Si", 0.8909, 0.731, 0.6472], ["N", 0.1871, 0.9744, 0.6912], ["O", 0.9423, 0.863, 0.8765], ["N", 0.1251, 0.1457, 0.9751], ["N", 0.1506, 0.4306, 0.8395], ["O", 0.4092, 0.4754, 0.4897], ["N", 0.8973, 0.9564, 0.4757], ["O", 0.4443, 0.3622, 0.8776], ["O", 0.5993, 0.546, 0.6117], ["O", 0.0991, 0.1939, 0.6589], ["O", 0.9454, 0.8882, 0.5648], ["O", 0.8929, 0.0304, 0.835], ["N", 0.9871, 0.8412, 0.6458], ["Si", 0.4849, 0.8091, 0.5526], ["O", 0.8986, 0.4237, 0.8775], ["N", 0.6098, 0.9988, 0.8131], ["O", 0.1226, 0.981, 0.8493], ["Si", 0.1302, 0.1259, 0.9245], ["O", 0.3258, 0.5049, 0.5886], ["O", 0.6639, 0.374, 0.7182], ["Si", 0.6342, 0.0671, 0.9387], ["O", 0.9664, 0.3169, 0.952], ["O", 0.5505, 0.4883, 0.7914], ["Y", 0.7217, 0.9728, 0.8645], ["O", 0.6347, 0.1239, 0.9833], ["O", 0.3763, 0.5255, 0.6961], ["O", 0.1286, 0.9803, 0.6028], ["O", 0.7118, 0.7988, 0.5076], ["Si", 0.7356, 0.4847, 0.5013], ["O", 0.2186, 0.6634, 0.5244], ["N", 0.3134, 0.3367, 0.7817], ["O", 0.9448, 0.4159, 0.5634], ["N", 0.5638, 0.8436, 0.5942], ["O", 0.1044, 0.1225, 0.4728], ["Y", 0.4995, 0.4995, 0.5528], ["O", 0.318, 0.18, 0.5041]]}, "definitions": "The barrier for holes is the channel's valence edge less the insulator's, and that for electrons is the insulator's conduction edge less the channel's. By our own rule, the glass's valence edge passes over one filled level for every 20 anions, which in oxides usually puts it 0.2 to 0.7 eV under the highest, and with nitrogen can put it further. Its conduction edge passes over up to as many empty levels that are spread over fewer than ten atoms.", "run_times": ["r²SCAN and HSE06 on the channel's crystal in our DFT code (8 atoms): 279 s on 16 vCPUs (AMD EPYC).", "melt, quench and vibrations of the glass with PET-MAD, 6 runs (107 atoms): 1,615 to 1,729 s each on 4 vCPUs (Intel Xeon).", "r²SCAN relaxation of the glass in our DFT code, 6 runs (107 atoms): 178 to 528 s each on 16 vCPUs (AMD EPYC, Intel Xeon).", "levels of the glass in our DFT code, once with HSE06 and twice with dielectric-dependent PBE0, 6 runs (107 atoms): 208 to 391 s each on 16 vCPUs (AMD EPYC, Intel Xeon).", "melt and quench of the insulator on the channel with PET-MAD, 10 runs (245 atoms): 711 to 1,423 s each on 16 vCPUs (Intel Xeon).", "r²SCAN relaxation of the stack in our DFT code, 10 runs (245 atoms): 233 to 902 s each on 16 vCPUs (AMD EPYC, Intel Xeon)."]}